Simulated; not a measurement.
{"formula": "ScZr2Zn9", "space_group": "R-3m", "property": "magnetic moments under pressure", "method": {"name": "r²SCAN, from cells of slightly less and more volume with the shape and atoms relaxed, at 0 K", "program": "dft", "known_error": "In our tests of r²SCAN on three strongly magnetic metals, the net moment's fall with pressure was within 12% of the measured one in two of them, but three times too small in YFe₂, and in 29 crystals whose d ln m/d ln V was 1 or more, another meta-GGA found no magnetic order in half, and typically differed by a factor of two in the rest."}, "notes": ["The remaining notes are on the crystal's structure and ground state.", "r²SCAN can give a metal moments that are too large, or that the real one lacks, and can choose the wrong order."], "structure": {"cell": {"a": 5.192, "c": 24.784}, "sites": [["Sc", "3a", 0, 0, 0], ["Zr", "6c", 0, 0, 0.144], ["Zn", "3b", 0, 0, 0.5], ["Zn", "6c", 0, 0, 0.3349], ["Zn", "18h", 0.1635, 0.8365, 0.2495]], "relaxed_in": "r²SCAN", "starting_structure": "a calculated one from the Alexandria database"}, "values": {"log_moment_slope_with_log_volume": 0.37, "hydrostatic_bulk_modulus_GPa": 105}, "ground_state": {"method": "r²SCAN", "program": "dft", "energy_above_hull_meV_per_atom": 11, "magnetic_order": "ferromagnetic"}, "notes_on_the_results": {"notes": ["With 2% less and more volume (steps of 0.02 in ln V), and the shape and atoms relaxed, in the same magnetic order, the pressure changes by +2.20 and −2.01 GPa, which is a bulk modulus of 105 GPa. Each 1% of volume changes a by 0.34% and c by 0.32%.", "The integral of the spin density's size, which is 0.20 μB per atom, changes by −0.73% when squeezed and by +0.76% when stretched, so d ln m/d ln V is 0.37. The net moment changes by −0.008 and +0.009 μB per formula unit."]}, "run_times": {"this_property": ["r²SCAN relaxation in a fixed cell, 5 runs (12 atoms, 500 k-points, spin-polarised): from 16 s (1 step) to 57 s (3 steps) on 16 vCPUs, summing to 2.6 min."]}}